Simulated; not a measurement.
{"formula": "Sc3Pd2Ga9", "space_group": "Immm", "property": "optical response and colour of a metal", "method": {"name": "r²SCAN", "program": "dft", "known_error": "In our tests on 21 metals, its reflectance near 633 nm missed the measured one by 4 percentage points in the median, but by 19 to 28 in copper, TiN and AuAl₂, and in an earlier test by 38 in VN."}, "notes": ["The spectrum is that of independent particles, without local fields or spin–orbit coupling. The free electrons' damping isn't calculated, but taken as 0.1 eV. The transitions between bands are smeared by 0.1 eV, and their lifetimes, which would smooth peaks and dips, are left out.", "A reflectance is a flat surface's at normal incidence, and the colour is that of its mirror reflection in daylight. They and ε are means over polarisations. The film is free-standing and has that mean ε, and the sunlight is AM1.5G. The sphere is far smaller than the wavelength, and a value for a range is a mean over photon energy.", "The lowest plasmon is taken as the first energy at which ε₁ rises through zero with an ε₂ under 2, or under 5 if that zero is sharp. The strongest peak of energy loss can lie far higher. Over 8 eV ε₁ often grazes zero, so the plasmon can be many eV wide, and another zero could have counted. Its energy hasn't been tested against measurement."], "structure": {"cell": {"a": 4.135, "b": 9.34, "c": 12.095}, "sites": [["Sc", "2a", 0, 0, 0], ["Sc", "4i", 0, 0, 0.2962], ["Pd", "4h", 0, 0.1784, 0.5], ["Ga", "2d", 0.5, 0, 0.5], ["Ga", "8l", 0, 0.285, 0.1404], ["Ga", "8l", 0, 0.3696, 0.3475]], "relaxed_in": "r²SCAN", "starting_structure": "a calculated one from the Alexandria database"}, "values": {"unscreened_plasma_energy_of_free_electrons_eV": 2.5, "least_unscreened_plasma_energy_over_polarisations_eV": 2.29, "polarisation_of_plasmon_and_onset": "along a", "lowest_plasmon_eV": 14.82, "interband_onset_eV": null, "reflectance_percent": {"450 nm": 57, "550 nm": 60, "633 nm": 63, "650 nm": 62}, "permittivity_at_633_nm": {"ε1": -0.59, "ε2": 35}, "interband_ε2": {"0.5 eV": 59, "0.75 eV": 42, "1 eV": 38, "1.25 eV": 31, "1.5 eV": 36, "2 eV": 34, "3 eV": 18, "5 eV": 9.7}, "plasmonic_quality_−ε1/ε2_at_633_nm": 0.02, "colour_CIELAB": {"L*": 82, "a*": 1, "b*": 4, "C*": 4}, "sunlight_absorbed_by_an_opaque_piece_percent": 40, "daylight_through_a_10_nm_film_percent": 16, "width_of_hyperbolic_range_eV": 0.0, "absorption_of_a_small_sphere_in_water_um2_per_um3": {"400 to 700 nm": 12, "700 to 1350 nm": 3.3}, "mean_interband_ε2_from_800_to_2500_nm": 38}, "ground_state": {"method": "r²SCAN", "program": "dft", "energy_above_hull_meV_per_atom": 7, "magnetic_order": "none"}, "notes_on_the_results": {"notes": ["The free electrons' plasma energy is 2.50 eV (2.9 along a, 2.3 along b and 2.3 along c). The plasmon is given for light polarised along a, where the crystal conducts best. That polarisation's ε₁ first rises through zero at 0.70 eV, but with an ε₂ of 43 that is too damped to count as a plasmon. The lowest zero that is sharp, or has little loss, is the plasmon at 14.82 eV.", "Up to 8 eV, the mean ε₂ of the transitions between bands has a local peak of 40 at 1.7 eV. For light polarised along a, the ε₂ of the transitions between bands is already over 1 at 0.3 eV, the lowest energy that is looked at, so no onset is given. A clear window, in which it stays under 1 just above the plasmon, is looked for only where the plasmon lies under 5 eV.", "At 633 nm, by axis, ε is 3.4 + 35i along a, −5.4 + 36i along b and 0.28 + 34i along c. Depending on the polarisation, it reflects 61% along a, 65% along b and 62% along c, a contrast of 4 points.", "The absorption of a small sphere of it in water has no strong, clear peak between 0.5 and 5 eV, but rises to 55 μm² per μm³ by 5 eV. The sphere's plasmon needs ε₁ near −3.5 and a small ε₂.", "From 0.3 eV, the lowest energy that is looked at, to 0.69 eV, ε₁ is negative for one polarisation and positive for another, and that is the widest of several such stretches. But to count as hyperbolic it has to be larger in size than ε₂ in both, and no such range is 0.05 eV wide. Within that stretch it comes nearest at 0.52 eV, where ε is −18 + 64i along a, 19 + 59i along b and 7.9 + 56i along c."]}, "run_times": {"this_property": ["r²SCAN single point with independent-particle optics (14 atoms, 288 k-points, 144-point k-mesh for the optics, 189 bands, k·p interpolation between the k-points): 2.7 min on 4 vCPUs (AMD EPYC)."]}}